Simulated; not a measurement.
{"formula": "CsMnScS3", "space_group": "Cmcm", "property": "relaxed structure and formation energy", "method": {"name": "r²SCAN+rVV10", "program": "dft"}, "notes": ["A learned potential took the relaxation's first steps, and DFT finished it. No distortion of lower symmetry was looked for, except any that an order of spins or orbitals brings, so the crystal may be unstable against one.", "The hull is built from a list of measured and predicted phases of these elements, in the same method. Most of those were relaxed by a learned potential and then loosely by DFT, which in a few left the potential's cell as it was.", "In our tests the cohesive energies of 22 transition metals missed by 0.4 eV per atom on average, and a compound carries its elements' errors in proportion.", "A label such as S1 counts that element's sites, in the structure's order.", "Our list of phases has no other structure of this formula, so none was compared.", "Its gap is called direct or indirect in the zone of the magnetic cell, which is twice as large as the crystal's primitive cell and folds its bands.", "Without a U, the gap in r²SCAN+rVV10 of a compound with moments on an open d shell can be several times too narrow.", "r²SCAN+rVV10 can choose the wrong magnetic order, or give one to a crystal that really has none."], "values": {"formation_energy_eV_per_atom": -1.745, "energy_above_hull_meV_per_atom": 15, "cohesive_energy_eV_per_atom": 4.69, "band_gap_eV": 1.69, "gap_is_direct": false, "least_direct_gap_eV": 1.74, "density_g_per_cm3": 3.64, "volume_Å3_per_atom": 25.0, "magnetic_order": "antiferromagnetic", "kind_of_order_is_decided_in_this_method": true, "net_moment_μB_per_formula_unit": 0.0, "dimensions_of_bonding": 3, "is_polar": false, "nearest_neighbours_Å": {"Mn–S": 2.33, "Sc–S": 2.62, "Cs–S": 3.48}, "neighbours": {"Cs": "8 S (2 at 3.48, 2 at 3.60 and 4 at 3.63 Å)", "Mn": "4 S (2 at 2.33 and 2 at 2.37 Å) and 4 Sc at 3.25 Å [MnS₄ tetrahedron, angles 106 to 124°]", "Sc": "6 S (4 at 2.62 and 2 at 2.65 Å) and 4 Mn at 3.25 Å [ScS₆ octahedron, angles 85 to 95°]", "S1": "2 Mn at 2.37 Å (109° apart), 2 Sc at 2.65 Å and 2 Cs at 3.48 Å", "S2": "1 Mn at 2.33 Å, 2 Sc at 2.62 Å and 3 Cs (1 at 3.60 and 2 at 3.63 Å)"}, "shortest_distances_of_other_pairs_Å": {"Cs–Cs": 3.85, "Mn–Mn": 3.85, "Sc–Sc": 3.85, "Cs–Mn": 3.9}, "lowest_mixture_of_other_formulas": [{"formula": "Cs2Mn3S4", "space_group": "Ibam", "share_of_atoms": 0.5, "formation_energy_eV_per_atom": -1.342, "structure_is_from": "the Materials Project"}, {"formula": "CsSc3S5", "space_group": "Pnma", "share_of_atoms": 0.5, "formation_energy_eV_per_atom": -2.177, "structure_is_from": "OQMD"}], "energy_above_that_mixture_meV_per_atom": 15}, "structure": {"cell": {"a": 3.849, "b": 15.323, "c": 10.172}, "sites": [["Cs", "4c", 0, 0.2614, 0.25], ["Mn", "4c", 0, 0.5403, 0.25], ["Sc", "4a", 0, 0, 0], ["S", "4c", 0, 0.9504, 0.25], ["S", "8f", 0, 0.3885, 0.548]], "relaxed_in": "r²SCAN+rVV10", "before_relaxation": {"source": "a calculated one from the Alexandria database", "space_group": "Cmcm", "cell": {"a": 3.919, "b": 15.629, "c": 10.224}, "sites": [["Cs", "4c", 0, 0.2601, 0.25], ["Mn", "4c", 0, 0.5377, 0.25], ["Sc", "4a", 0, 0, 0], ["S", "4c", 0, 0.9488, 0.25], ["S", "8f", 0, 0.3914, 0.55]]}}, "notes_on_the_results": {"notes": ["Through its 4 S, Mn shares edges with 4 Sc, and corners with 2 Mn (Mn–S–Mn 109°). Through its 6 S, Sc shares edges with 4 Mn and 2 Sc, and corners with 2 Sc (Sc–S–Sc 147°). That count leaves out Cs.", "The formation energy is relative to bcc Cs, antiferromagnetic δ-Mn (lower in r²SCAN+rVV10 than its usual form), hcp Sc (ferromagnetic in r²SCAN+rVV10, unlike the real metal; the moments lower that metal by about 40 meV per Sc atom) and orthorhombic S₈."], "on_the_method": {"known_error": "On compounds with a large volume per atom in our tests, it missed measured formation enthalpies by 0.06 eV per atom and volumes by 1.7% on average. Its competing phases and elements may have used any of our builds. Put on one zero, their energies agreed within 0.13 meV per atom in nine of ten, but about one magnetic run in fifty ended in another state."}}, "run_times": {"relaxation_and_ground_state": ["The learned potential PET-OMat, first guess at the structure, which DFT may not use (12 atoms): 7 s on 4 vCPUs (AMD EPYC).", "r²SCAN+rVV10 single point, 5 runs (12 atoms, spin-polarised): from 22 s (48 k-points) to 38 s (60 k-points, light settings) on 4 vCPUs (Intel Xeon), summing to 2.3 min.", "r²SCAN+rVV10 single point, 10 runs (spin-polarised): from 10 s (12 atoms, 120 k-points) to 43 s (24 atoms, 60 k-points) on 16 vCPUs (Intel Xeon), summing to 2.9 min.", "r²SCAN+rVV10 relaxation, 2 runs (spin-polarised, 5 steps): 15 s (12 atoms, 81 k-points) and 33 s (24 atoms, 16 k-points) on 16 vCPUs (Intel Xeon).", "r²SCAN+rVV10 single point with band energies, 3 runs (24 atoms, 60 k-points, spin-polarised): from 55 s (bands at 23 k-points) to 90 s (bands at 71 k-points) on 16 vCPUs (Intel Xeon), summing to 3.5 min.", "Together these used 2.1 vCPU-hours."]}}